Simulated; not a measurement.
{"formula": "La3MgRh8", "space_group": "R3m", "property": "plasma frequency and Fermi velocity", "method": {"name": "r²SCAN", "program": "The DFT code and BoltzTraP2 26.3.1", "known_error": "In our tests on 28 metals, its plasma frequencies missed the measured ones by 13% in the median and were mostly too high, most of all in the magnets Fe and FeSn, at 1.7 and 2.6 times the measured."}, "notes": ["BoltzTraP2 interpolated the bands from 663 irreducible k-points. The sums over the Fermi surface are at 300 K, without spin–orbit coupling. The plasma frequency is Drude's, unscreened. All electrons are taken to have one mean free path λ, which isn't calculated. Correlations that make electrons heavier are left out."], "structure": {"cell": {"a": 5.356, "c": 26.286}, "sites": [["La", "3a", 0, 0, 0], ["La", "3a", 0, 0, 0.127], ["La", "3a", 0, 0, 0.5066], ["Mg", "3a", 0, 0, 0.6301], ["Rh", "3a", 0, 0, 0.3152], ["Rh", "3a", 0, 0, 0.8153], ["Rh", "9b", 0.1673, 0.8327, 0.3969], ["Rh", "9b", 0.1669, 0.8331, 0.9006]], "relaxed_in": "r²SCAN", "starting_structure": "a calculated one from the Alexandria database"}, "values": {"plasma_frequency_eV": 3.44, "rms_fermi_velocity_1e5_m_per_s": 3.85, "resistivity_times_mean_free_path_1e-16_ohm_m2": 16.8, "lowest_plasma_frequency_eV": 3.07, "highest_plasma_frequency_eV": 3.61, "resistivity_times_mean_free_path_along_best_axis_1e-16_ohm_m2": 15.3, "resistivity_times_mean_free_path_along_worst_axis_1e-16_ohm_m2": 20.9}, "ground_state": {"method": "r²SCAN", "program": "dft", "energy_above_hull_meV_per_atom": 32, "magnetic_order": "none"}, "notes_on_the_results": {"notes": ["The plasma frequency is 3.61 eV in the ab plane and 3.07 along c, with a root mean square of 3.44. On their own k-mesh, these sums have 0.55 states per eV and atom at the Fermi level.", "The resistivity times λ is 15.3 × 10⁻¹⁶ Ω m² in the ab plane and 20.9 along c, with a harmonic mean of 16.8."]}, "run_times": {"this_property": ["r²SCAN single point with band energies (12 atoms, 242 k-points, bands at 48 k-points): 28 s on 4 vCPUs (AMD EPYC).", "r²SCAN single point with band energies, 6 runs (12 atoms, 242 k-points): from 14 s (bands at 98 k-points) to 67 s (bands at 663 k-points) on 16 vCPUs, summing to 4.0 min.", "BoltzTraP2, band interpolation and Boltzmann transport, 4 runs (12 atoms): from 3 s (9 bands, 48 irreducible k-points) to 8 s (9 bands, 663 irreducible k-points) on 4 vCPUs (AMD EPYC), summing to 20 s.", "Together these used 68 vCPU-minutes."]}}